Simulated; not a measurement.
{"formula": "NaAg2AlF6", "space_group": "R-3", "property": "orbital make-up of the electronic states", "method": {"name": "r²SCAN, with Löwdin's projections of the states", "program": "our DFT code", "known_error": "In our tests on 61 crystals, our DFT code and VASP agreed within 0.05 eV on a centre and 1 point on a share nine times in ten, but another choice of orbitals often changes a share by 10 to 60% of itself, and typically moves a centre by 0.1 eV, or by 0.3 for an early metal's d and 0.7 for a metal's p."}, "notes": ["Our DFT code projects the states on free atoms' orbitals, made orthogonal by Löwdin's method, and our own script averages over energy, so counts and shares are approximate.", "A shell's centre is the mean energy of the middle 80% of its filled states, over all its element's atoms, and its marks are the means around their 10% and 90% points. Its count includes its share of the bonds, so a formally empty shell has one too.", "What a shell has below the lowest energy that is counted, as in the 2s bands of N, O and F, is left out, so its count can be short.", "Energies are from the valence-band top, and states are counted down to −12 eV. A shell may have gaps between its marks, so its centre is a mean and needn't be a level. Weight in a distant band can pull a mark far out, and the centre too.", "The shares of the highest filled and the lowest empty state are means over any states that are degenerate with them. Those within 0.3 eV can differ, since a flatter band nearby can outweigh that state.", "The remaining notes are on the crystal's structure and ground state.", "r²SCAN puts Cu's and Ag's filled d levels too high, so such a compound's gap is typically 1 to 2 eV too narrow, and can close."], "caution": "Some of these results are doubtful; see the notes after them.", "structure": {"cell": {"a": 5.623, "c": 13.551}, "sites": [["Na", "3a", 0, 0, 0], ["Ag", "6c", 0, 0, 0.2513], ["Al", "3b", 0, 0, 0.5], ["F", "18f", 0.0412, 0.4456, 0.2434]], "relaxed_in": "r²SCAN", "starting_structure": "a calculated one, made by putting other elements into a structure from the Materials Project or the Crystallography Open Database and relaxing it with the learned potential PET-OMat"}, "values": {"filled_shells": {"Ag 4d": {"electrons_per_atom": 10.0, "centre_eV": -0.37, "lower_mark_eV": -1.9, "upper_mark_eV": -0.1}, "Al 3p": {"electrons_per_atom": 0.5, "centre_eV": -4.8, "lower_mark_eV": -5.1, "upper_mark_eV": -3.3}, "F 2p": {"electrons_per_atom": 5.7, "centre_eV": -3.57, "lower_mark_eV": -5.1, "upper_mark_eV": -2.0}}, "shares_within_0.3_eV_of_the_valence_band_top_percent": {"Ag 4d": 85, "F 2p": 14, "the rest": 1}, "shares_within_0.3_eV_of_the_conduction_band_bottom_percent": {"F 2p": 4, "Ag 4d": 1, "the rest": 95}, "shares_of_the_highest_filled_state_percent": {"Ag 4d": 82, "F 2p": 18}, "shares_of_the_lowest_empty_state_percent": {"F 2p": 2, "Ag 4d": 1, "the rest": 98}}, "ground_state": {"method": "r²SCAN", "program": "our DFT code", "energy_above_hull_meV_per_atom": 0, "magnetic_order": "none"}, "notes_on_the_results": {"notes": ["The rest of the states lies in shells that aren't named, such as most elements' outer s, or in no orbital, as between the atoms. At the conduction-band bottom it is so large that the named shells are a poor description. Most metals' empty p shells aren't projected on, so their neighbours' counts and shares take in part of that weight."]}, "run_times": {"this_property": ["Our DFT code, r²SCAN single point with density of states (10 atoms, 6×6×6 k-mesh, 12×12×12 k-mesh for the density of states): 22 s on 16 vCPUs (Intel Xeon)."]}}